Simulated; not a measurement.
{"series": "Capture at the (+1/0) level of Be on a group-IV site, in several hosts", "what_changes": "the host", "about": "These values are gathered from the members' own records, and the series may have further members that aren't given here. A pair of members is compared in the methods that have both. The methods disagree on it if two put it in opposite orders, each by more than any stated margin, and it's otherwise too close to tell if one is within that margin. Signs are counted likewise. A percentage is null where the mean size is within the margin. Agreement between methods doesn't show that they're right.", "quantities": [{"quantity": "the level above the valence band, in eV", "methods_and_checks": ["DFT, in supercells of 120 to 224 sites, with the screened hybrid HSE06, r²SCAN with 1/ε∞ of exact exchange (DD-r²SCAN), the middle-range hybrid HISS and plain r²SCAN. Each has its own band edges and its own curves, along the line between the two charges' minima. A small v is a vacancy. HSE06's levels passed their lab check, missing 55 measured ones, mostly in Si, Ge and GaN, by 0.13 eV on average (10% of the gap), while HISS's and r²SCAN's failed it. HSE06's differences within a host missed by 0.14 eV, nearly their own mean size, its only three in oxides were about 0.4 eV too shallow, and no gate oxide or silicon nitride was checked."], "members": [{"member": "Be_C in 4H-SiC", "note": "It lies on the quasi-cubic site of C. +1 is never the stable charge. Its own record has further notes."}, {"member": "Be_C in diamond", "note": "Its own record has further notes. It's outside the gap in r²SCAN.", "HSE06": 0.1, "DD-r²SCAN": 0.22, "HISS": 0.24, "r²SCAN": -0.14}]}, {"quantity": "the mean of the two charges' relaxation energies, in eV", "methods_and_checks": ["DFT, in supercells of 120 to 224 sites, with the screened hybrid HSE06, r²SCAN with 1/ε∞ of exact exchange (DD-r²SCAN), the middle-range hybrid HISS and plain r²SCAN. Each has its own band edges and its own curves, along the line between the two charges' minima. A small v is a vacancy. These missed their lab check: 20 in HSE06, mostly in GaN, were too large by 0.17 eV on average (53% of their mean), as an offset and not a factor, though changes within a host were good to 28%."], "members": [{"member": "Be_C in 4H-SiC", "note": "It lies on the quasi-cubic site of C. +1 is never the stable charge. Its own record has further notes.", "HSE06": 0.46, "DD-r²SCAN": 0.47, "HISS": 0.5, "r²SCAN": 0.41}, {"member": "Be_C in diamond", "note": "Its own record has further notes.", "HSE06": 0.26, "DD-r²SCAN": 0.27, "HISS": 0.32}], "agreement": {"margin": 0.03, "all methods": {"on_each_member's_sign": {"agree": 2, "disagree": 0}, "on_each_pair's_order": {"agree": 1, "disagree": 0}}, "DD-r²SCAN against HSE06": {"on_each_member's_sign": {"agree": 2, "disagree": 0}, "on_each_pair's_order": {"agree": 1, "disagree": 0}, "mean_difference": 0.01, "mean_absolute_difference_as_percent_of_the_mean_size": 2.8, "mean_absolute_difference_in_changes_between_members_as_percent_of_their_mean_size": 0.0}, "HISS against HSE06": {"on_each_member's_sign": {"agree": 2, "disagree": 0}, "on_each_pair's_order": {"agree": 1, "disagree": 0}, "mean_difference": 0.05, "mean_absolute_difference_as_percent_of_the_mean_size": 13.9, "mean_absolute_difference_in_changes_between_members_as_percent_of_their_mean_size": 10.0}}}, {"quantity": "the classical barrier to capturing a hole, in eV, where the level is in the gap and the curves give one under 2.5", "methods_and_checks": ["DFT, in supercells of 120 to 224 sites, with the screened hybrid HSE06, r²SCAN with 1/ε∞ of exact exchange (DD-r²SCAN), the middle-range hybrid HISS and plain r²SCAN. Each has its own band edges and its own curves, along the line between the two charges' minima. A small v is a vacancy. These missed their lab check: half of 16 in HSE06 were 0.12 to 2.3 eV where the measured activation energy is under 0.09, so a high one doesn't show that the real capture is slow."], "members": [{"member": "Be_C in 4H-SiC", "note": "It lies on the quasi-cubic site of C. +1 is never the stable charge. Its own record has further notes. DD-r²SCAN's rests on an extended curve.", "r²SCAN": 0.08}, {"member": "Be_C in diamond", "note": "Its own record has further notes.", "HSE06": 0.02, "DD-r²SCAN": 0.0, "HISS": 0.0}]}]}